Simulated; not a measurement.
{"formula": "C15H14N4O5", "space_group": "P-1", "property": "band gap", "method": {"name": "HSE06, without phonons or spin–orbit coupling, but for the values that name the coupling", "program": "dft", "known_error": ""}, "notes": ["Coordinates of k are in the reciprocal axes of the conventional cell."], "values": {"band_gap_eV": 3.4, "gap_type": "indirect, but nearly direct", "valence_top_at": "zone-boundary point k = (−0.5, 0.5, 0.5)", "conduction_bottom_at": "zone-boundary point k = (0, 0.5, −0.5)", "least_direct_gap_eV": 3.42, "least_direct_gap_at": "zone-boundary point k = (−0.5, 0.5, 0.5)", "band_gap_with_spin_orbit_eV": 3.4}, "structure": {"cell": {"a": 7.925, "b": 9.712, "c": 9.899, "alpha": 98.31, "beta": 106.05, "gamma": 101.99}, "sites": [["C", "2i", 0.0413, 0.4377, 0.3067], ["C", "2i", 0.0497, 0.8131, 0.809], ["C", "2i", 0.0927, 0.6816, 0.7837], ["C", "2i", 0.128, 0.1819, 0.2591], ["C", "2i", 0.1416, 0.8573, 0.4469], ["C", "2i", 0.1814, 0.9423, 0.9042], ["C", "2i", 0.2137, 0.4225, 0.3692], ["C", "2i", 0.2122, 0.3099, 0.9803], ["C", "2i", 0.2898, 0.9522, 0.5779], ["C", "2i", 0.2989, 0.5694, 0.0965], ["C", "2i", 0.3441, 0.4382, 0.085], ["C", "2i", 0.3828, 0.4667, 0.7395], ["C", "2i", 0.4135, 0.3304, 0.7218], ["C", "2i", 0.4242, 0.6882, 0.1945], ["C", "2i", 0.4256, 0.8748, 0.6507], ["H", "2i", 0.0146, 0.5424, 0.3272], ["H", "2i", 0.0737, 0.8032, 0.2414], ["H", "2i", 0.169, 0.0829, 0.2415], ["H", "2i", 0.1676, 0.5759, 0.0315], ["H", "2i", 0.2299, 0.6738, 0.8335], ["H", "2i", 0.2296, 0.9952, 0.6556], ["H", "2i", 0.2575, 0.4832, 0.6737], ["H", "2i", 0.3226, 0.5137, 0.4379], ["H", "2i", 0.3083, 0.9329, 0.9766], ["H", "2i", 0.309, 0.2432, 0.6437], ["H", "2i", 0.3691, 0.0419, 0.5474], ["H", "2i", 0.37, 0.1804, 0.0688], ["H", "2i", 0.395, 0.7927, 0.2066], ["H", "2i", 0.4297, 0.2637, 0.3938], ["O", "2i", 0.0035, 0.7802, 0.454], ["O", "2i", 0.0705, 0.32, 0.8952], ["O", "2i", 0.1779, 0.8666, 0.3254], ["O", "2i", 0.4511, 0.7747, 0.561], ["O", "2i", 0.4943, 0.089, 0.2197], ["N", "2i", 0.1413, 0.0633, 0.8978], ["N", "2i", 0.2553, 0.2963, 0.3449], ["N", "2i", 0.2592, 0.1839, 0.987], ["N", "2i", 0.4999, 0.5811, 0.8348]], "relaxed_in": "r²SCAN+rVV10", "starting_structure": "a measured one from the Crystallography Open Database"}, "ground_state": {"method": "r²SCAN+rVV10", "program": "dft", "energy_above_hull_meV_per_atom": 237, "band_gap_eV": 2.63, "magnetic_order": "none"}, "notes_on_the_results": {"notes": ["Spin–orbit coupling doesn't change the gap in r²SCAN on this structure, and so is taken not to change HSE06's.", "The remaining notes are on the crystal's structure and ground state.", "Its volume ends 6% smaller than in the measured structure from which it began. The calculation leaves out thermal and zero-point expansion."]}, "run_times": {"this_property": ["HSE06 single point with band energies (76 atoms, 18 k-points, bands at 8 k-points): 73 s on 32 vCPUs (Intel Xeon).", "r²SCAN single point, 2 runs (76 atoms): 21 s (18 k-points) and 33 s (60 k-points) on 16 vCPUs (Intel Xeon).", "r²SCAN single point with band energies, 3 runs (76 atoms, 18 k-points): from 21 s (bands at 30 k-points) to 82 s (bands at 78 k-points) on 16 vCPUs (Intel Xeon), summing to 2.1 min.", "r²SCAN+SOC single point with band energies (76 atoms, 18 k-points, with a search for the band edges over many further k-points): 50 s on 16 vCPUs (Intel Xeon).", "Together these used 1.7 vCPU-hours.", "Of these, the runs added for a study of the band edges with spin–orbit coupling (methods run: r²SCAN, r²SCAN+SOC) used 62 vCPU-minutes.", "A calculation may also rest on runs that weren't added for it."]}}